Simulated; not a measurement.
{"property": "binding of a point defect to a dislocation", "host": "Ge", "host_structure": "diamond-cubic", "dislocation": "90° Shockley partial", "burgers_vector": "1/6⟨112⟩, 2.32 Å long", "line": "⟨110⟩", "glide_plane": "{111}", "form": "glide set, with the single-period reconstruction, which in r²SCAN lies 0.05 eV/Å above the lowest form found", "defect": "interstitial Pd", "series": ["Interstitials at the 90° Shockley partial (single period) in Ge, by defect", "Interstitial Pd at the dislocations of Ge, by dislocation", "Interstitial Pd at the 90° Shockley partial (single period) in diamond-cubic elements, by host"], "definition": "The defect's energy in the perfect crystal less that at its best place found at the core, each over the same cell without it, so that a positive value means attraction. The defect is defined by the atoms added and removed, and may take any shape. The main value has the Fermi level at the middle of each method's own gap, and on each side the charge that HSE06 makes stable there, among those found. The cores' own bands keep their filling.", "cell": "A periodic cell of 576 atoms, 16.1 Å long along the line, has two straight dislocations of opposite sign, joined by a ribbon of intrinsic stacking fault. Each lies 20 Å from the nearest other, and the cell was strained to cancel its mean stress, except along the line. One dislocation takes the defect.", "method": "Plane-wave PAW DFT in our DFT code, at 0 K, with no vibrations or spin–orbit coupling. Every run has a cutoff of 330 eV (the middle of its fade, and below the program's default for many elements), with our DFT code's larger frozen core for Ge, and Gaussian smearing of 0.01 eV. r²SCAN relaxed the structures, at its own lattice. The values in HSE06 and a dielectric-dependent r²SCAN hybrid (5.6% exact exchange, which is 1/ε∞ in r²SCAN) are single points on those. Each supercell's energy follows our DFT code's search for lower electronic states, magnetic ones included. The reference is a perfect supercell of 576 atoms with the same length along the line. Forces are under 0.02 eV/Å, at the k-point (¼, ¼, ¼). Charged cells have Kumagai and Oba's correction, with r²SCAN's static permittivity (a mean of 17.7), and the two cells are aligned by the potential at the atoms farthest from the cores. A charge counts only where our own test finds its carriers bound to the defect, and not spread through the cell or along a core. A carrier that only a hybrid's own relaxation would trap is missed.", "search": "At the core the learned potential PET-MAD made 96 relaxations, from unlike hollows and other places and from random leaps. At each charge of the main search another learned potential relaxed 76 starts. In 64 more in all, the interstitial had changed places with a near atom. DFT relaxed 13 structures: the lowest of those, and at other charges its own lowest. The perfect crystal was searched likewise, with 5 in DFT.", "known_errors": "This kind of calculation missed its small check against measurements. In Si, r²SCAN binds neutral O 44% and neutral B 90% more strongly than measured, and neutral Au 53% more weakly, though measurements average over sites. A weaker check of sites, mostly against images of nitride alloys, passed with 9 of 10: in eight cases in GaN, AlN and diamond (four from one experiment) r²SCAN puts the solute on the observed side of the core, as its size alone would, and in GaN it picks the dislocation that gathers more Al, but not the one that gathers more Mg. Binding energies in other hosts, and the charge levels, are unchecked. In 15 repeats, a cell with 1.8 times the atoms changed r²SCAN's binding by 0.025 eV (3%) on average, and by up to 0.08 eV (20%) for a charged dopant in GaAs. In 5, a longer line changed it by 0.016 eV (1%) on average. In 29 random cases, two searches from different seeds, one twice as wide and neither with exchanges of atoms, gave main values within 0.05 eV in 25. For a vacancy and an interstitial in SiC they differed by 0.6 and 0.7 eV (19 and 66%). In 6 cases the energy at some charge differed by over 0.1 eV, so the other charges and the levels are less sure. On 67 bindings in 14 semiconductors, r²SCAN in VASP differed by 0.024 eV (2%) on average, and at most by 0.18 eV (43%), for Cu in InP. That leaves out five in which VASP ended in another spin state, and those in which it gave no value. In 58 tests of r²SCAN, PBEsol and RPBE on small cells, these settings gave forces within 0.5% of those at 600 eV with the default cores.", "doubts": ["Some of these results are doubtful; see the notes after them."], "charge": {"at_the_core": 0, "in_the_perfect_crystal": 0}, "binding_energy_eV": {"r²SCAN": 0.92, "HSE06": 0.89, "dielectric-dependent r²SCAN hybrid": 0.91}, "agreement": "All find attraction. They span 0.03 eV, or 3% of their mean size.", "by_charge": {"+2": {"r²SCAN at the core": "not calculated", "r²SCAN in the perfect crystal": "leaves holes in a band"}, "0": {"r²SCAN at the core": "7 Ge at 2.52–2.83 Å, 0.0 μB", "r²SCAN in the perfect crystal": "6 Ge at 2.47–2.55 Å, 0.0 μB", "binding_eV": {"r²SCAN": 0.92, "HSE06": 0.89}}, "−1": {"r²SCAN at the core": "leaves electrons in a band", "r²SCAN in the perfect crystal": "not calculated"}, "−2": {"r²SCAN at the core": "5 Ge at 2.44–2.56 Å, 0.0 μB", "r²SCAN in the perfect crystal": "leaves electrons in a band"}}, "charge_levels": {"about": "Transitions between the charges that count, in eV above the perfect crystal's valence edge, so with no shallow, hydrogen-like ones. HSE06 has only the charges that r²SCAN makes stable, or nearly so, in or near its gap, at the core or in the crystal. The core's are given only within the window in which the clean core stays neutral, as judged by the clean array's bands and by opening a bond to trap two carriers.", "r²SCAN": {"crystal's_gap": 0.34, "in_the_perfect_crystal": "none found", "window": [0.02, 0.25], "at_the_core": "none found", "binding_eV_with_the_Fermi_level_at_the_window's_ends": [0.92, 0.92]}, "HSE06": {"crystal's_gap": 0.77, "in_the_perfect_crystal": "none found", "window": [0.04, 0.61], "at_the_core": {"0/−2": 0.55}, "binding_eV_with_the_Fermi_level_at_the_window's_ends": [0.89, 1.02]}}, "by_place": {"about": "r²SCAN's binding at each unlike place that it relaxed, with the charge 0 there and in the perfect crystal.", "columns": ["x from the core's middle (Å)", "y", "the clean site's volume (% over the crystal's)", "nearest atoms", "binding (eV)"], "rows": [[0.1, 1.0, 2.7, "7 Ge at 2.52–2.83 Å", 0.92], [3.6, 1.2, 2.0, "6 Ge at 2.49–2.79 Å", 0.84], [0.3, -0.1, 0.6, "6 Ge at 2.44–2.94 Å", 0.79], [1.5, 1.4, 3.3, "6 Ge at 2.40–2.97 Å", 0.74], [0.1, 1.4, 3.3, "7 Ge at 2.49–3.04 Å", 0.72], [-0.3, 2.6, 5.8, "6 Ge at 2.46–2.85 Å", 0.58]]}, "structures_in_r²SCAN": {"about": "Of the main states. Atoms are given in Å from the guest, with z along the line, and at the core y normal to {111}. The crystal's nearest neighbours are 2.46 Å apart. An interstitial's clean site is the six nearest atoms of the clean cell. A Löwdin charge depends on its basis, and suits only a comparison of the two places.", "clean_core": {"period_ang": 4.02, "in_8.03_ang_of_line": {"rings_of_3_4_5_or_7_atoms": {"5": 2, "7": 6}, "atoms_without_their_four_usual_neighbours": {}}, "shortest_and_longest_bonds_ang": {"Ge–Ge": [2.4, 2.56]}, "least_and_greatest_bond_angle_deg": [96, 134]}, "at_the_core": {"ang_from_the_core's_middle": 1.0, "side": "away from the extra half-plane (stretched)", "clean_site's_Voronoi_volume_percent_over_the_crystal's": 2.7, "electron's_potential_energy_at_the_clean_site_over_the_far_atoms'_eV": -0.03, "nearest_atoms": "7 Ge at 2.52–2.83 Å", "host_atoms_that_moved_over_0.3_bonds": 0, "Lowdin_charge_e": 0.4, "moment_added_to_the_cell_muB": 0.0, "atoms": ["Pd 0.00 0.00 0.00", "Ge -2.31 -0.80 0.61", "Ge 1.19 -1.70 1.44", "Ge -1.01 -1.70 -1.64", "Ge 2.36 -0.75 -0.80", "Ge -1.88 1.68 0.77", "Ge 0.68 2.41 0.94", "Ge 1.95 1.73 -1.11", "Ge -1.17 -1.79 2.48", "Ge 1.32 -1.77 -2.72", "Ge 1.96 1.70 3.00", "Ge 0.64 2.47 -3.12", "Ge -1.80 1.69 -3.26", "Ge -2.99 2.54 -1.25", "Ge 2.32 -0.74 3.35", "Ge -2.15 -0.77 -3.56"]}, "in_the_perfect_crystal": {"nearest_atoms": "6 Ge at 2.47–2.55 Å", "host_atoms_that_moved_over_0.3_bonds": 0, "Lowdin_charge_e": 0.37, "moment_added_to_the_cell_muB": 0.0, "relaxation_volume_from_the_cell's_pressure_ang3": 15.0, "atoms": ["Pd 0.00 0.00 0.00", "Ge 0.42 -1.16 2.14", "Ge 0.42 -1.16 -2.14", "Ge -0.82 2.33 0.00", "Ge 0.40 1.41 2.08", "Ge 0.40 1.41 -2.08", "Ge 1.60 -1.98 0.00", "Ge -3.02 -1.07 0.00", "Ge -1.92 -1.93 2.05", "Ge -3.10 1.41 0.00", "Ge -1.92 -1.93 -2.05", "Ge 2.72 2.20 2.02", "Ge 2.72 2.20 -2.02", "Ge 3.88 -1.10 0.00", "Ge 3.85 1.36 0.00"]}}, "notes_on_the_results": {"doubts": ["With the guest taken out again, the dislocation relaxed up to 0.39 eV below the clean cell in r²SCAN. In every method such a fall is taken off the binding of each state whose core has changed in that way, which the main one's hasn't. A state that is only about halfway there is unsure by the whole fall, and a level includes any difference between its two charges' falls.", "Our DFT code warned of gap_may_close in HSE06 and the dielectric-dependent r²SCAN hybrid."]}, "run_times": ["r²SCAN relaxation of the host alone in the dipole's cell, with a search for lower electronic states, in our DFT code (576 atoms): 386 s on 32 vCPUs (AMD EPYC).", "a search of a defect's sites and shapes, with the learned potential PET-MAD, 2 runs (576 atoms): 437 to 503 s each on 16 vCPUs (AMD EPYC).", "r²SCAN relaxation of the defect in the dipole's cell, with a search for lower electronic states, in our DFT code, 13 runs (577 atoms): 39 to 60 s each on one H100.", "relaxations with a learned potential, and not DFT, 10 runs (577 atoms): 4 to 23 s each on one shared H100.", "r²SCAN relaxation of the host after the guest has left, in the dipole's cell, with a search for lower electronic states, in our DFT code, 4 runs (576 atoms): 28 to 39 s each on one H100.", "HSE06 single point of the defect in the dipole's cell, with a search for lower electronic states, in our DFT code, 3 runs (577 atoms): 59 to 60 s each on one H100.", "HSE06 single point of the host alone in the dipole's cell, with a search for lower electronic states, in our DFT code (576 atoms): 48 s on one H200.", "r²SCAN relaxation of carriers that the clean core traps, in the dipole's cell, with a search for lower electronic states, in our DFT code, 2 runs (576 atoms): 402 to 1,248 s each on 32 vCPUs (AMD EPYC).", "dielectric-dependent r²SCAN hybrid single point of the defect in the dipole's cell, with a search for lower electronic states, in our DFT code (577 atoms): 74 s on one H100.", "dielectric-dependent r²SCAN hybrid single point of the host alone in the dipole's cell, with a search for lower electronic states, in our DFT code (576 atoms): 57 s on one H200.", "r²SCAN relaxation of the host alone in the perfect supercell, with a search for lower electronic states, in our DFT code (576 atoms): 359 s on 32 vCPUs (AMD EPYC).", "r²SCAN relaxation of the defect in the perfect supercell, with a search for lower electronic states, in our DFT code, 5 runs (577 atoms): 41 to 51 s each on one H100.", "HSE06 single point of the defect in the perfect supercell, with a search for lower electronic states, in our DFT code (577 atoms): 58 s on one H100.", "HSE06 single point of the host alone in the perfect supercell, with a search for lower electronic states, in our DFT code (576 atoms): 46 s on one H200.", "dielectric-dependent r²SCAN hybrid single point of the defect in the perfect supercell, with a search for lower electronic states, in our DFT code (577 atoms): 70 s on one H100.", "dielectric-dependent r²SCAN hybrid single point of the host alone in the perfect supercell, with a search for lower electronic states, in our DFT code (576 atoms): 62 s on one H200."]}